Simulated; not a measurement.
{"formula": "Sr2Au4InSi3", "space_group": "P-4m2", "property": "relaxed structure and formation energy", "method": {"name": "r²SCAN", "program": "our DFT code", "known_error": "On alloys and other crystals with few anions or none in our tests, it missed measured formation enthalpies by 0.05 eV per atom and volumes by 1.5% on average. Its competing phases and elements may have used any of our builds. Put on one zero, their energies agreed within 0.13 meV per atom in nine of ten, but about one magnetic run in fifty ended in another state."}, "notes": ["A learned potential took the relaxation's first steps, and DFT finished it. No distortion of lower symmetry was looked for, except any that an order of spins or orbitals brings, so the crystal may be unstable against one.", "The values with spin–orbit coupling rest on a further run, with no atom moved. All the others leave it out. In our tests on six compounds, our DFT code and VASP differed by 0.01 eV per atom on average in the coupling's effect on the formation energy.", "The hull is built from a list of measured and predicted phases of these elements, in the same method. Most of those were relaxed by a learned potential and then loosely by DFT, which in a few left the potential's cell as it was.", "In our tests the cohesive energies of 22 transition metals missed by 0.4 eV per atom on average, and a compound carries its elements' errors in proportion.", "The states at the Fermi level are averaged over about 0.1 eV.", "A label such as Au1 counts that element's sites, in the structure's order.", "The formation energy is relative to fcc Sr (ferromagnetic in r²SCAN, unlike the real metal; the moments lower that metal by about 8 meV per Sr atom), fcc Au, tetragonal In and diamond Si.", "Our list of phases has no other structure of this formula, so none was compared."], "values": {"formation_energy_eV_per_atom": -0.524, "energy_above_hull_meV_per_atom": 36, "cohesive_energy_eV_per_atom": 3.89, "band_gap_eV": 0.0, "states_at_fermi_level_per_eV_per_atom": 0.37, "unenhanced_sommerfeld_coefficient_mJ_per_K2_per_mol_of_atoms": 0.87, "density_g_per_cm3": 9.16, "volume_Å3_per_atom": 21.07, "magnetic_order": "none", "formation_energy_with_spin_orbit_eV_per_atom": -0.547, "band_gap_with_spin_orbit_eV": 0.0, "states_at_fermi_level_with_spin_orbit_per_eV_per_atom": 0.36, "dimensions_of_bonding": 3, "is_polar": false, "nearest_neighbours_Å": {"Au–Si": 2.45, "Au–In": 2.73, "Sr–Au": 3.35}, "neighbours": {"Sr": "8 Au (4 at 3.35 and 4 at 3.40 Å), 6 Si (4 at 3.36 and 2 at 3.58 Å) and 2 In at 3.58 Å [1 more Si at 3.92 Å]", "Au1 and Au2": "4 Si at 2.58 Å, 4 Au at 3.12 Å and 4 Sr at 3.40 Å", "Au3": "3 Si (1 at 2.45 and 2 at 2.73 Å), 2 In at 2.73 Å and 4 Sr at 3.35 Å", "In": "4 Au at 2.73 Å, 4 Si at 3.12 Å and 4 Sr at 3.58 Å [distorted cuboctahedron]", "Si1": "4 Au at 2.73 Å, 4 In at 3.12 Å and 4 Sr at 3.58 Å [distorted cuboctahedron]", "Si2": "5 Au (1 at 2.45 and 4 at 2.58 Å) and 4 Sr at 3.36 Å [1 more Sr at 3.92 Å]"}, "lowest_mixture_of_other_formulas": [{"formula": "SrAu3Si", "space_group": "P4/nmm", "share_of_atoms": 0.433, "formation_energy_eV_per_atom": -0.606, "structure_is_by_analogy": true}, {"formula": "Sr2AuSi3", "space_group": "Fmmm", "share_of_atoms": 0.24, "formation_energy_eV_per_atom": -0.692, "structure_is_from": "OQMD"}, {"formula": "SrAu3In3", "space_group": "Pmmn", "share_of_atoms": 0.233, "formation_energy_eV_per_atom": -0.562, "structure_is_from": "the Materials Project"}, {"formula": "Si", "share_of_atoms": 0.093}], "energy_above_that_mixture_meV_per_atom": 36}, "structure": {"cell": {"a": 4.417, "c": 10.799}, "sites": [["Sr", "2g", 0, 0.5, 0.2391], ["Au", "1a", 0, 0, 0], ["Au", "1b", 0.5, 0.5, 0], ["Au", "2g", 0, 0.5, 0.6493], ["In", "1c", 0.5, 0.5, 0.5], ["Si", "1d", 0, 0, 0.5], ["Si", "2g", 0, 0.5, 0.8763]], "relaxed_in": "r²SCAN", "before_relaxation": {"source": "a calculated one from the Alexandria database", "space_group": "P-4m2", "cell": {"a": 4.431, "c": 10.99}, "sites": [["Sr", "2g", 0, 0.5, 0.2387], ["Au", "1a", 0, 0, 0], ["Au", "1b", 0.5, 0.5, 0], ["Au", "2g", 0, 0.5, 0.6511], ["In", "1c", 0.5, 0.5, 0.5], ["Si", "1d", 0, 0, 0.5], ["Si", "2g", 0, 0.5, 0.8762]]}}, "notes_on_the_results": {"notes": ["No lower state came from starting with parallel or opposed spins."]}, "run_times": {"relaxation_and_ground_state": ["The learned potential PET-MAD, first guess at the structure, which DFT may not use (10 atoms): 15 s on 4 vCPUs (AMD EPYC).", "Our DFT code, r²SCAN single point, 10 runs: from 8 s (10 atoms, 144 k-points, light settings) to 53 s (20 atoms, 72 k-points, spin-polarised, light settings) on 4 vCPUs (AMD EPYC), summing to 4.5 min.", "Our DFT code, r²SCAN single point (20 atoms, 72 k-points, spin-polarised, light settings): 23 s on 16 vCPUs (AMD EPYC).", "Our DFT code, r²SCAN relaxation (10 atoms, 196 k-points, 4 steps): 10 s on 16 vCPUs (AMD EPYC).", "Our DFT code, r²SCAN single point with band energies (10 atoms, 256 k-points, bands at 121 k-points): 15 s on 16 vCPUs (AMD EPYC).", "Our DFT code, r²SCAN single point with density of states (10 atoms, 147 k-points, 1,176-point k-mesh for the density of states): 14 s on 16 vCPUs (AMD EPYC).", "Our DFT code, r²SCAN+SOC single point with density of states (10 atoms, 147 k-points, 1,176-point k-mesh for the density of states): 40 s on 16 vCPUs (AMD EPYC).", "Together these used 46 vCPU-minutes."]}}